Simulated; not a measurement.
{"formula": "Sc2Pt2Au", "space_group": "P4/mbm", "property": "relaxed structure and formation energy", "method": {"name": "r²SCAN", "program": "our DFT code", "known_error": "On alloys and other crystals with few anions or none in our tests, it missed measured formation enthalpies by 0.05 eV per atom and volumes by 1.5% on average. Its competing phases and elements may have used any of our builds. Put on one zero, their energies agreed within 0.13 meV per atom in nine of ten, but about one magnetic run in fifty ended in another state."}, "notes": ["A learned potential took the relaxation's first steps, and DFT finished it. No distortion of lower symmetry was looked for, except any that an order of spins or orbitals brings, so the crystal may be unstable against one.", "The values with spin–orbit coupling rest on a further run, with no atom moved. All the others leave it out. In our tests on six compounds, our DFT code and VASP differed by 0.01 eV per atom on average in the coupling's effect on the formation energy.", "The hull is built from a list of measured and predicted phases of these elements, in the same method. Most of those were relaxed by a learned potential and then loosely by DFT, which in a few left the potential's cell as it was.", "In our tests the cohesive energies of 22 transition metals missed by 0.4 eV per atom on average, and a compound carries its elements' errors in proportion.", "The states at the Fermi level are averaged over about 0.1 eV.", "The formation energy is relative to hcp Sc (ferromagnetic in r²SCAN, unlike the real metal; the moments lower that metal by about 40 meV per Sc atom), fcc Pt and fcc Au.", "Our list of phases has no other structure of this formula, so none was compared."], "values": {"formation_energy_eV_per_atom": -1.116, "energy_above_hull_meV_per_atom": 40, "cohesive_energy_eV_per_atom": 5.68, "band_gap_eV": 0.0, "states_at_fermi_level_per_eV_per_atom": 0.66, "unenhanced_sommerfeld_coefficient_mJ_per_K2_per_mol_of_atoms": 1.54, "density_g_per_cm3": 12.28, "volume_Å3_per_atom": 18.32, "magnetic_order": "none", "formation_energy_with_spin_orbit_eV_per_atom": -1.097, "band_gap_with_spin_orbit_eV": 0.0, "states_at_fermi_level_with_spin_orbit_per_eV_per_atom": 0.65, "dimensions_of_bonding": 3, "is_polar": false, "nearest_neighbours_Å": {"Sc–Pt": 2.68, "Pt–Au": 2.89}, "neighbours": {"Sc": "6 Pt (2 at 2.68 and 4 at 2.79 Å), 4 Au at 3.23 Å and 3 Sc (2 at 3.34 and 1 at 3.48 Å)", "Pt": "6 Sc (2 at 2.68 and 4 at 2.79 Å), 1 Pt at 2.80 Å and 2 Au at 2.89 Å", "Au": "4 Pt at 2.89 Å, 8 Sc at 3.23 Å and 2 Au at 3.34 Å"}, "lowest_mixture_of_other_formulas": [{"formula": "ScPt", "space_group": "Cmcm", "share_of_atoms": 0.4, "formation_energy_eV_per_atom": -1.32, "structure_is_from": "OQMD"}, {"formula": "ScAu2", "space_group": "I4/mmm", "share_of_atoms": 0.3, "formation_energy_eV_per_atom": -0.874, "structure_is_from": "the Materials Project"}, {"formula": "ScPt2", "space_group": "I4_1/amd", "share_of_atoms": 0.3, "formation_energy_eV_per_atom": -1.218, "structure_is_from": "Alexandria"}], "energy_above_that_mixture_meV_per_atom": 40}, "structure": {"cell": {"a": 7.401, "c": 3.344}, "sites": [["Sc", "4g", 0.1665, 0.6665, 0], ["Pt", "4h", 0.3663, 0.8663, 0.5], ["Au", "2b", 0, 0, 0.5]], "relaxed_in": "r²SCAN", "before_relaxation": {"source": "a calculated one from the Alexandria database", "space_group": "P4/mbm", "cell": {"a": 7.505, "c": 3.313}, "sites": [["Sc", "4g", 0.1667, 0.6667, 0], ["Pt", "4h", 0.367, 0.867, 0.5], ["Au", "2b", 0, 0, 0.5]]}}, "notes_on_the_results": {"notes": ["The ScPt in the mixture lies 15 meV per atom below a measured form, which is in space group Pm-3m (COD 1523662).", "No lower state came from starting with parallel or opposed spins."]}, "run_times": {"relaxation_and_ground_state": ["The learned potential PET-MAD, first guess at the structure, which DFT may not use (10 atoms): 10 s on 4 vCPUs (AMD EPYC).", "Our DFT code, r²SCAN single point, 8 runs (10 atoms): from 9 s (192 k-points, light settings) to 29 s (192 k-points, spin-polarised, light settings) on 4 vCPUs (AMD EPYC), summing to 2.2 min.", "Our DFT code, r²SCAN single point, 3 runs (20 atoms, 96 k-points, spin-polarised, light settings): 11 to 19 s each on 16 vCPUs (AMD EPYC), summing to 44 s.", "Our DFT code, r²SCAN relaxation, 2 runs (10 atoms, 5 steps): 9 s (275 k-points) and 15 s (500 k-points) on 16 vCPUs (AMD EPYC).", "Our DFT code, r²SCAN single point with band energies (10 atoms, 252 k-points, bands at 148 k-points): 10 s on 16 vCPUs (AMD EPYC).", "Our DFT code, r²SCAN single point with density of states (10 atoms, 108 k-points, 864-point k-mesh for the density of states): 21 s on 4 vCPUs (AMD EPYC).", "Our DFT code, r²SCAN+SOC single point with density of states (10 atoms, 108 k-points, 864-point k-mesh for the density of states): 23 s on 16 vCPUs (AMD EPYC).", "Together these used 38 vCPU-minutes."]}}